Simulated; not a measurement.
{"material": "amorphous As₃₅Se₆₅", "family": "selector and phase-change alloys", "design": {"base": "As", "second": "Se", "second_percent": 65, "third": null, "third_percent": 0, "fourth": null, "fourth_percent": 0}, "nominal_atomic_percent": {"As": 35.0, "Se": 65.0}, "method": "One cell of this glass, which learned potentials quenched from the melt and DFT then relaxed. One cell's values scatter about the glass's. The melts were cooled under a load, which was chosen to bring six trial glasses near their measured densities. So fast a quench leaves more disorder than a real glass has, and the composition may really crystallise or unmix. VASP then calculated the cells in r²SCAN+rVV10 at one k-point, without spin. A cell counts as relaxed if no force is over 0.15 eV/Å. A learned potential proposes how the ions follow a strain or a field, and directions in which it slides are pinned. That can leave one cell's modulus a fifth too high. The moduli are Voigt's averages, an upper bound. Neighbours are counted within 0.4 Å of the sum of their covalent radii but not across four-membered rings, and their means are over the atoms. The mean bond length averages each kind of bond's median. The formation energy is from the elements' crystals and molecules, whose runs had their own cutoff and k-meshes, with no correction. The electrons' responses are plain r²SCAN's. The spectrum is of independent electrons on a finer mesh, with the empty bands raised by HSE06's shift. Tauc's line is fitted where α is 100,000 to 400,000 per cm. The index is at 1550 nm, from that spectrum alone. The index leaves out the defects' absorption, below the Tauc gap or under 0.25 eV in r²SCAN. A nearly gapless cell's index can be a fifth from the others'.", "check_against_measurements": {"summary": "Against measurements on chalcogenide films and glasses, this method's mean error, and its root-mean-square error in a change, were: density 3% low and 4% (32 cases, and 1 with no value); Young's modulus 14% low and 20% (32 cases); index 7% high and 11% (18 cases); dielectric constant κ 4% high and 24% (8 cases, and 2 with no value); Tauc gap 22% low and 29% (27 cases). Over amorphous materials of all sorts, they were 1% high and 2% for 50 bond lengths, and 1% high and 13% for 53 coordination numbers. Between like materials the Tauc gap did no better than predicting no change. There were too few cases to judge dielectric constant κ. No formation energy or thermal conductivity was compared.", "properties": {"density": {"bar": "met", "least_change_taken_as_resolved": "10%"}, "Young's modulus": {"bar": "missed, with an error in a change of 20%, against a bar of 13% and 44% for predicting no change", "least_change_taken_as_resolved": "22%"}, "refractive index": {"bar": "missed, with an error in a change of 11%, against a bar of 3.5% and 22% for predicting no change", "least_change_taken_as_resolved": "13%"}, "mean bond length": {"bar": "missed, with an error in a change of 2.7% among films, against a bar of 2% and 22% for predicting no change", "least_change_taken_as_resolved": "4%"}, "mean coordination number": {"bar": "missed, with an error in a change of 13% (15% among films), against a bar of 10% and 69% for predicting no change", "least_change_taken_as_resolved": "17%"}}, "failed": {"Tauc gap, between like materials": "an error in a change of 29%, against a bar of 9% and 24% for predicting no change"}}, "atoms_in_the_cell": {"As": 34, "Se": 64}, "density_g_per_cm3": 4.457, "youngs_modulus_gpa": 14.31, "mean_coordination": 2.367, "mean_bond_length_angstrom": 2.422, "formation_energy_ev_per_atom": -0.026, "static_dielectric_constant": 12.178, "refractive_index": 2.892, "tauc_gap_ev": 1.443, "bulk_modulus_gpa": 12.527, "shear_modulus_gpa": 5.463, "electronic_dielectric_constant": 7.989, "hse06_gap_between_levels_at_gamma_ev": 1.484, "failures": [], "structure_from_the_learned_potential": {"cubic_cell_side_angstrom": 14.194, "positions_angstrom": {"As": [[1.567, 4.611, 2.883], [5.34, 11.238, 6.02], [0.642, 8.096, 8.014], [11.037, 6.339, 11.115], [12.642, 10.927, 8.787], [10.548, 9.418, 0.108], [3.037, 8.202, 0.087], [13.833, 0.984, 5.408], [10.437, 1.905, 4.416], [7.657, 9.282, 8.117], [4.101, 13.133, 0.214], [0.204, 9.387, 3.992], [2.068, 2.539, 7.857], [0.115, 5.784, 10.711], [4.783, 0.737, 9.469], [7.072, 6.441, 6.465], [6.011, 4.131, 10.43], [6.775, 3.121, 1.955], [9.696, 13.516, 10.365], [7.484, 10.652, 11.256], [1.432, 13.629, 12.209], [6.878, 10.108, 0.632], [2.938, 14.003, 5.409], [8.71, 2.7, 9.215], [4.055, 6.639, 8.76], [3.79, 3.996, 0.151], [13.352, 13.965, 10.112], [10.984, 6.527, 7.459], [7.92, 14.158, 1.176], [1.537, 10.287, 12.105], [9.532, 12.907, 13.879], [0.38, 11.809, 5.935], [11.907, 11.855, 2.613], [4.56, 8.843, 3.293]], "Se": [[13.958, 7.121, 4.96], [8.6, 13.271, 3.313], [13.669, 0.853, 12.234], [0.301, 5.72, 8.288], [2.677, 9.657, 1.989], [7.564, 11.42, 7.024], [3.663, 5.478, 2.033], [10.341, 3.07, 6.543], [7.909, 0.41, 9.16], [4.871, 7.623, 6.683], [3.266, 5.476, 12.468], [5.71, 9.678, 9.764], [12.99, 8.64, 9.513], [1.815, 5.998, 4.868], [2.422, 0.401, 8.915], [3.076, 2.196, 5.685], [4.74, 12.927, 10.932], [5.261, 13.652, 5.947], [9.258, 9.809, 9.853], [1.787, 4.103, 11.21], [12.739, 10.258, 5.602], [12.377, 4.341, 10.907], [13.364, 2.968, 4.125], [6.629, 3.461, 8.19], [14.004, 4.628, 14.185], [14.145, 6.055, 1.849], [3.875, 9.841, 12.688], [5.973, 8.043, 1.487], [8.218, 0.913, 4.707], [9.832, 0.586, 12.413], [0.723, 11.496, 8.409], [10.837, 7.021, 0.417], [2.527, 8.318, 9.571], [5.819, 7.303, 10.274], [13.867, 2.262, 7.472], [5.981, 13.501, 12.863], [8.031, 3.377, 11.474], [2.053, 10.16, 5.384], [8.267, 8.009, 5.026], [11.308, 0.662, 9.212], [13.133, 1.74, 2.069], [11.72, 13.213, 0.595], [2.68, 0.778, 13.736], [9.994, 8.608, 6.535], [9.47, 5.967, 9.272], [4.552, 2.368, 11.197], [8.982, 10.107, 1.84], [8.841, 2.183, 1.141], [14.157, 12.454, 2.933], [12.164, 3.314, 0.666], [12.536, 11.852, 11.024], [11.588, 0.075, 5.478], [6.159, 4.333, 14.101], [7.921, 4.862, 3.132], [9.578, 5.836, 12.99], [2.713, 14.162, 3.005], [7.621, 8.899, 12.855], [0.779, 8.391, 13.36], [9.88, 5.24, 5.72], [12.462, 9.698, 1.51], [4.93, 0.199, 2.1], [6.058, 5.45, 4.52], [5.732, 10.929, 3.651], [0.879, 11.879, 13.777]]}}, "structure_relaxed_by_dft": {"cubic_cell_side_angstrom": 14.149, "positions_angstrom": {"As": [[1.712, 4.518, 2.694], [5.438, 11.127, 6.025], [0.63, 8.169, 8.06], [11.033, 6.237, 11.021], [12.507, 10.904, 8.823], [10.502, 9.358, 0.153], [2.986, 8.14, 0.108], [13.903, 0.962, 5.338], [10.508, 1.923, 4.365], [7.762, 9.213, 8.062], [4.025, 13.166, 0.304], [0.304, 9.3, 3.951], [2.191, 2.688, 7.719], [0.112, 5.686, 10.681], [4.682, 0.787, 9.567], [6.982, 6.334, 6.439], [6.052, 4.097, 10.563], [6.723, 3.203, 1.736], [9.651, 13.441, 10.244], [7.503, 10.647, 11.196], [1.356, 13.744, 12.286], [6.833, 10.109, 0.66], [2.959, 13.866, 5.527], [8.55, 2.591, 8.966], [4.046, 6.578, 8.878], [3.917, 4.093, 14.079], [13.22, 13.999, 10.211], [10.942, 6.6, 7.368], [7.806, 14.107, 1.225], [1.575, 10.303, 12.066], [9.317, 12.708, 13.858], [0.283, 11.81, 5.92], [11.79, 11.753, 2.649], [4.605, 8.777, 3.325]], "Se": [[14.139, 7.039, 4.969], [8.651, 13.269, 3.333], [13.498, 0.965, 12.319], [0.302, 5.777, 8.247], [2.674, 9.57, 2.076], [7.68, 11.362, 6.952], [3.856, 5.391, 1.959], [10.44, 3.159, 6.445], [7.814, 0.285, 8.998], [4.773, 7.463, 6.729], [3.212, 5.586, 12.283], [5.73, 9.687, 9.731], [12.977, 8.667, 9.634], [1.957, 5.796, 4.767], [2.324, 0.649, 8.991], [3.238, 2.116, 5.615], [4.602, 12.878, 10.979], [5.289, 13.532, 6.065], [9.297, 9.694, 9.859], [1.814, 4.023, 11.142], [12.727, 10.126, 5.557], [12.343, 4.218, 10.792], [13.448, 2.863, 3.936], [6.376, 3.459, 8.223], [13.849, 4.572, 14.03], [0.208, 6.068, 1.615], [3.876, 9.82, 12.749], [5.934, 8.008, 1.437], [8.305, 0.932, 4.766], [9.518, 0.43, 12.369], [0.609, 11.551, 8.398], [10.737, 6.941, 0.382], [2.565, 8.346, 9.573], [5.845, 7.368, 10.316], [13.949, 2.416, 7.314], [5.882, 13.499, 12.86], [8.187, 3.302, 11.285], [2.071, 10.279, 5.343], [8.076, 7.984, 4.974], [11.215, 0.831, 9.276], [13.022, 1.648, 1.901], [11.528, 13.0, 0.56], [2.578, 0.873, 13.898], [9.835, 8.667, 6.414], [9.478, 5.904, 9.156], [4.617, 2.332, 11.394], [8.927, 10.033, 1.886], [8.797, 2.148, 1.093], [14.013, 12.473, 2.901], [11.991, 3.401, 0.758], [12.345, 11.887, 11.049], [11.628, 0.144, 5.571], [6.282, 4.549, 13.849], [7.841, 4.84, 3.098], [9.518, 5.766, 12.859], [2.718, 13.798, 3.142], [7.624, 8.922, 12.835], [0.751, 8.444, 13.35], [9.874, 5.31, 5.608], [12.357, 9.531, 1.653], [4.926, 0.171, 2.235], [5.948, 5.372, 4.488], [5.731, 10.899, 3.626], [0.875, 11.881, 13.732]]}}, "run_times": ["melt and quench on a learned NEP in LAMMPS, and an anneal on PET-MAD-S 1.6, 6 runs (97 to 102 atoms): 726 to 1,406 s each on 4 vCPUs (AMD EPYC, Intel Xeon).", "r²SCAN+rVV10 relaxation in VASP, 6 runs (97 to 102 atoms): 519 to 3,301 s each on 16 vCPUs (AMD EPYC, Intel Xeon).", "r²SCAN response to a field in VASP, with no result, 2 runs: 69 to 143 s each on 16 vCPUs (AMD EPYC).", "r²SCAN+rVV10 elastic constants in VASP, 6 runs (97 to 102 atoms): 604 to 1,241 s each on 16 vCPUs (AMD EPYC, Intel Xeon).", "HSE06 levels in VASP, 4 runs (97 to 102 atoms): 183 to 275 s each on 16 vCPUs (AMD EPYC, Intel Xeon).", "r²SCAN optical spectrum in VASP, 4 runs (97 to 102 atoms): 538 to 1,043 s each on 16 vCPUs (AMD EPYC, Intel Xeon).", "r²SCAN response to a field in VASP, 2 runs (98 atoms): 1,313 to 2,313 s each on 16 vCPUs (AMD EPYC, Intel Xeon).", "r²SCAN+rVV10 force constants in VASP, 2 runs (98 atoms): 422 to 572 s each on 16 vCPUs (AMD EPYC, Intel Xeon)."]}